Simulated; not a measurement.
{"formula": "Ba2Cu2P2Te2O13", "space_group": "C2/c", "property": "effective masses", "method": {"name": "r²SCAN without spin–orbit coupling or phonons, as the bare bands' conductivity masses, averaged over each edge's carriers at 300 K", "program": "The DFT code and BoltzTraP2 26.3.1", "known_error": "We have no test on magnets or on bands as narrow as its holes', whose masses depend strongly on the functional, and whose real carriers often hop as small polarons."}, "notes": ["A carrier's mass is the harmonic mean over directions.", "The distance to the next band is the least at one k-point, among the states within 0.1 eV of the edge.", "A density-of-states mass is that of one band with both spins which would hold as many carriers.", "The moments are held in their order, which a real crystal may have lost at 300 K. Another order, even of nearly the same energy, can halve or double a heavy mass.", "Values are capped at 50 mₑ. A heavier mass is only rough, and the interpolation's noise can make it far too light.", "Coordinates of k are in the reciprocal axes of the conventional cell.", "The remaining notes are on the crystal's structure and ground state.", "r²SCAN can choose the wrong magnetic order, or give one to a crystal that really has none."], "caution": "Some of these results are doubtful; see the notes after them.", "values": {"electron_mass_mₑ": 2.9, "electron_masses_by_direction_mₑ": {"at 3° from c": 1.1, "at 3° from the normal to the bc plane": 9.4, "along b": 32}, "electron_density_of_states_mass_mₑ": 3.0, "effective_density_of_conduction_states_at_300_K_per_cm3": 1.3e+20, "conduction_bottom_at": "zone-boundary point k = (1, 0, 0)", "distance_to_the_next_conduction_band_of_its_spin_eV": 0.01, "distance_to_the_conduction_bottom_of_the_other_spin_eV": 0.12, "hole_mass_mₑ": 5.2, "hole_masses_by_direction_mₑ": {"along c": 2.0, "normal to the bc plane": 15, "along b": "over 50"}, "hole_density_of_states_mass_mₑ": 7.2, "effective_density_of_valence_states_at_300_K_per_cm3": 4.9e+20, "valence_top_at": "zone-boundary point k = (0.5, 0.5, −0.5)", "distance_to_the_next_valence_band_of_its_spin_eV": 0.0, "distance_to_the_valence_top_of_the_other_spin_eV": 0.06}, "structure": {"cell": {"a": 17.657, "b": 7.375, "c": 9.192, "beta": 99.95}, "sites": [["Ba", "8f", 0.1439, 0.1304, 0.6069], ["Cu", "4c", 0.25, 0.25, 0], ["Cu", "4e", 0, 0.1923, 0.25], ["P", "8f", 0.1637, 0.3325, 0.2676], ["Te", "8f", 0.0587, 0.3459, 0.9293], ["O", "4e", 0, 0.7821, 0.25], ["O", "8f", 0.0001, 0.2074, 0.46], ["O", "8f", 0.1109, 0.1679, 0.2879], ["O", "8f", 0.1155, 0.4705, 0.1627], ["O", "8f", 0.1413, 0.1878, 0.9297], ["O", "8f", 0.1962, 0.4131, 0.4177], ["O", "8f", 0.2316, 0.2573, 0.1993]], "relaxed_in": "r²SCAN", "starting_structure": "a measured one from the Crystallography Open Database"}, "ground_state": {"method": "r²SCAN", "program": "dft", "energy_above_hull_meV_per_atom": 0, "magnetic_order": "ferrimagnetic"}, "notes_on_the_results": {"notes": ["Holes, whose edge lies at the zone-boundary point k = (0.5, 0.5, −0.5): 1.99 mₑ along c, 15.0 normal to the bc plane and 98 along b, with a harmonic mean of 5.18. Their density-of-states mass, that of one band with both spins which would hold as many carriers as all their valleys do, is 7.21 mₑ. At the edge's own wavevector, the next band of its spin lies 0.05 eV lower. Among the states within 0.1 eV of the edge, that vertical distance falls to zero. The other spin's edge lies about 0.06 eV lower.", "HSE06 puts the valence top at zone-boundary point k = (1, 0, 0), so the holes' masses may differ from these.", "The gap of these bands, 1.68 eV, is well under HSE06's, 3.81, but HSE06 can overstate the gaps of such compounds, so either may be the nearer.", "The remaining notes are on the crystal's structure and ground state.", "Its opposed Cu moments are equal, as in an antiferromagnet, and it counts as ferrimagnetic only because no symmetry relates their sites.", "Without a U, the gap in r²SCAN of a compound with moments on an open d shell can be several times too narrow."]}, "run_times": {"this_property": ["r²SCAN single point with band energies, 8 runs (42 atoms, 64 k-points, spin-polarised): from 40 s (bands at 31 k-points) to 4.1 min (bands at 160 k-points) on 16 vCPUs (AMD EPYC), summing to 19 min.", "BoltzTraP2, band interpolation and Boltzmann transport (42 atoms, 12 bands, 493 irreducible k-points): 19 s on 4 vCPUs (AMD EPYC).", "Together these used 5.2 vCPU-hours."]}}